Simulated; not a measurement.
{"formula": "CaMg3Ni8", "space_group": "R3m", "property": "plasma frequency and Fermi velocity", "method": {"name": "r²SCAN", "program": "The DFT code and BoltzTraP2 26.3.1", "known_error": "In our tests on 28 metals, its plasma frequencies missed the measured ones by 13% in the median and were mostly too high, most of all in the magnets Fe and FeSn, at 1.7 and 2.6 times the measured."}, "notes": ["BoltzTraP2 interpolated the bands from 1030 irreducible k-points. The sums over the Fermi surface are at 300 K, without spin–orbit coupling. The plasma frequency is Drude's, unscreened. All electrons are taken to have one mean free path λ, which isn't calculated. Correlations that make electrons heavier are left out.", "These are the figures of the magnetic order that is given, and can change much with that order."], "caution": "The crystal's structure or ground state is in some doubt; see the notes after the results.", "values": {"plasma_frequency_eV": 3.49, "rms_fermi_velocity_1e5_m_per_s": 2.86, "resistivity_times_mean_free_path_1e-16_ohm_m2": 13.3, "lowest_plasma_frequency_eV": 3.17, "highest_plasma_frequency_eV": 3.65, "resistivity_times_mean_free_path_along_best_axis_1e-16_ohm_m2": 12.4, "resistivity_times_mean_free_path_along_worst_axis_1e-16_ohm_m2": 15.6, "spin_polarisation_of_current_percent": 24}, "structure": {"cell": {"a": 4.837, "c": 23.794}, "sites": [["Ca", "3a", 0, 0, 0], ["Mg", "3a", 0, 0, 0.1274], ["Mg", "3a", 0, 0, 0.499], ["Mg", "3a", 0, 0, 0.6204], ["Ni", "3a", 0, 0, 0.3118], ["Ni", "3a", 0, 0, 0.8124], ["Ni", "9b", 0.1657, 0.8343, 0.398], ["Ni", "9b", 0.1685, 0.8315, 0.8936]], "relaxed_in": "r²SCAN", "starting_structure": "a calculated one, made by putting other elements into a structure from the Materials Project or the Crystallography Open Database and relaxing it with the learned potential PET-OMat"}, "ground_state": {"method": "r²SCAN", "program": "dft", "energy_above_hull_meV_per_atom": 11, "magnetic_order": "ferromagnetic", "kind_of_order_is_decided_in_this_method": false}, "notes_on_the_results": {"notes": ["The plasma frequency is 3.65 eV in the ab plane and 3.17 along c, with a root mean square of 3.49.", "The resistivity times λ is 12.4 × 10⁻¹⁶ Ω m² in the ab plane and 15.6 along c, with a harmonic mean of 13.3.", "The mean plasma frequency is 2.76 eV for the majority spin and 2.15 eV for the minority spin, which add in squares. In these sums the two spins have 0.21 and 0.55 states per eV and atom, with root-mean-square velocities of 4.26 and 2.07 × 10⁵ m/s. With one relaxation time, the current's spin polarisation is 24%, in favour of the majority spin.", "The remaining notes are on the crystal's structure and ground state.", "The magnetic order is undecided, since the lowest states are too close to rank with confidence. DFT often gives a metal weak moments that the real one lacks, so this one's may not be real."]}, "run_times": {"this_property": ["r²SCAN single point with band energies, 9 runs (12 atoms, 500 k-points, spin-polarised): from 21 s (bands at 58 k-points) to 65 s (bands at 396 k-points) on 16 vCPUs (AMD EPYC), summing to 7.8 min.", "BoltzTraP2, band interpolation and Boltzmann transport, 4 runs (12 atoms, 19 bands): from 7 s (58 irreducible k-points) to 12 s (1,030 irreducible k-points) on 4 vCPUs (Intel Xeon), summing to 34 s.", "Together these used 2.1 vCPU-hours."]}}